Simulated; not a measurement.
{"formula": "Rb2CeScS4", "space_group": "P2/m", "property": "effective masses", "method": {"name": "r²SCAN+rVV10 without spin–orbit coupling or phonons, as the bare bands' conductivity masses, averaged over each edge's carriers at 300 K", "program": "The DFT code and BoltzTraP2 26.3.1", "known_error": "We have no test on magnets or on bands as narrow as its holes', whose masses depend strongly on the functional, and whose real carriers often hop as small polarons."}, "notes": ["A carrier's mass is the harmonic mean over directions.", "The distance to the next band is the least at one k-point, among the states within 0.1 eV of the edge.", "A density-of-states mass is that of one band with both spins which would hold as many carriers.", "The moments are held in their order, which a real crystal may have lost at 300 K. Another order, even of nearly the same energy, can halve or double a heavy mass.", "Values are capped at 50 mₑ. A heavier mass is only rough, and the interpolation's noise can make it far too light.", "Coordinates of k are in the reciprocal axes of the conventional cell.", "The remaining notes are on the crystal's structure and ground state.", "r²SCAN leaves the 4f electron of trivalent Ce at the Fermi level, which can make an insulator a metal. A partly filled 4f shell has several states in r²SCAN, and a calculation can end in one that is up to 0.1 eV per atom above the lowest.", "Beside the open 4f shell of trivalent Ce, Eu or Yb, the gap in r²SCAN+rVV10 usually opens at the 4f levels, and was 4 to 8 times too narrow in our tests on five oxides.", "r²SCAN+rVV10 can choose the wrong magnetic order, or give one to a crystal that really has none."], "caution": "Some of these results are doubtful; see the notes after them.", "structure": {"cell": {"a": 7.006, "b": 4.039, "c": 7.931, "beta": 106.95}, "sites": [["Rb", "1a", 0, 0, 0], ["Rb", "1e", 0.5, 0.5, 0], ["Ce", "1f", 0, 0.5, 0.5], ["Sc", "1g", 0.5, 0, 0.5], ["S", "2m", 0.2533, 0, 0.6949], ["S", "2n", 0.289, 0.5, 0.3126]], "relaxed_in": "r²SCAN+rVV10", "starting_structure": "a calculated one from the Alexandria database"}, "values": {"electron_mass_mₑ": 0.79, "electron_masses_by_direction_mₑ": {"along b": 0.63, "at 3° from the normal to the bc plane": 0.79, "at 3° from c": 1.0}, "electron_density_of_states_mass_mₑ": 0.81, "effective_density_of_conduction_states_at_300_K_per_cm3": 1.8e+19, "conduction_bottom_at": "zone-boundary point k = (0.5, 0.5, −0.5)", "distance_to_the_next_conduction_band_of_its_spin_eV": 0.08, "distance_to_the_conduction_bottom_of_the_other_spin_eV": 0.06, "hole_mass_mₑ": 35, "hole_masses_by_direction_mₑ": {"along b": 12, "at 12° from [101]": "over 50", "at 5° from [10−1]": "over 50"}, "hole_density_of_states_mass_mₑ": 12, "effective_density_of_valence_states_at_300_K_per_cm3": 1.1e+21, "valence_top_at": "zone-boundary point k = (0.5, 0.5, −0.5)", "distance_to_the_next_valence_band_of_its_spin_eV": 1.94, "distance_to_the_valence_top_of_the_other_spin_eV": 1.98}, "ground_state": {"method": "r²SCAN+rVV10", "program": "dft", "energy_above_hull_meV_per_atom": 34, "magnetic_order": "ferromagnetic", "kind_of_order_is_decided_in_this_method": false}, "notes_on_the_results": {"notes": ["Holes, whose edge lies at the zone-boundary point k = (0.5, 0.5, −0.5): 12.0 mₑ along b, 480 at 12° from [101] and 770 at 5° from [10−1], with a harmonic mean of 34.6. Their density-of-states mass, that of one band with both spins which would hold as many carriers as all their valleys do, is 12.4 mₑ. At the edge's own wavevector, the next band of its spin lies 2.27 eV lower. Among the states within 0.1 eV of the edge, that vertical distance falls to about 1.94 eV. The other spin's edge lies about 1.98 eV lower.", "The gap of these bands, 0.35 eV, is well under HSE06's, 2.55, so their edges may be other states than the real ones, or have other shapes.", "The conduction band may be cerium's 4f, which r²SCAN misplaces.", "The remaining notes are on the crystal's structure and ground state.", "The magnetic order is undecided, since the lowest states are too close to rank with confidence.", "The gap depends on the order: in r²SCAN+rVV10 and on the same k-points, another state, with opposed spins and no net moment, has a gap that is 0.07 eV wider."]}, "run_times": {"this_property": ["r²SCAN+rVV10 single point with band energies, 5 runs (8 atoms, 210 k-points, spin-polarised): from 46 s (bands at 260 k-points) to 2.0 min (bands at 320 k-points) on 16 vCPUs, summing to 7.6 min.", "BoltzTraP2, band interpolation and Boltzmann transport (8 atoms, 5 bands, 552 irreducible k-points): 6 s on 4 vCPUs (AMD EPYC).", "Together these used 2.0 vCPU-hours."]}}